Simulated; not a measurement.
{"formula": "Hf2TiSe6", "space_group": "C2/m", "property": "refractive index and optical absorption", "method": {"name": "r²SCAN+rVV10 by independent particles, moved to HSE06's gap, without excitons, local fields, phonons or spin–orbit coupling", "program": "dft", "known_error": "In our tests on 54 crystals with direct gaps over 1.2 eV, it missed the refractive index measured below the gap by 3% on average, while Abbe numbers were about a quarter too high, and absorption near the edge was often only half the measured."}, "notes": ["The remaining notes are on the crystal's structure and ground state.", "With spin–orbit coupling a gap in r²SCAN+rVV10 is usually too narrow, so it needn't be nearer the real one than the gap without."], "caution": "Some of these results are doubtful; see the notes after them.", "values": {"refractive_index_at_long_wavelengths": 3.41, "electronic_permittivity": 11.6, "refractive_index_at_589_nm": 4.38, "refractive_index_at_589_nm_by_polarisation": {"at 33° from c": 3.37, "at 49° from a": 4.62, "along b": 4.98}, "birefringence_at_long_wavelengths": 0.895, "birefringence_at_589_nm": 1.61, "abbe_number": null, "onset_of_direct_absorption_at_1_per_μm_eV": 0.74, "onset_above_band_gap_eV": 0.14, "onset_of_direct_absorption_at_10_per_μm_eV": 1.59, "direct_absorption_at_589_nm_per_μm": 19, "efficiency_of_an_ideal_solar_cell_0.5_μm_thick_by_direct_absorption_percent": 16.5}, "structure": {"cell": {"a": 16.48, "b": 3.692, "c": 7.654, "beta": 105.94}, "sites": [["Hf", "4i", 0.3354, 0, 0.669], ["Ti", "2a", 0, 0, 0], ["Se", "4i", 0.1621, 0, 0.0808], ["Se", "4i", 0.1664, 0, 0.5824], ["Se", "4i", 0.5021, 0, 0.7652]], "relaxed_in": "r²SCAN+rVV10", "starting_structure": "a calculated one from the Alexandria database"}, "ground_state": {"method": "r²SCAN+rVV10", "program": "dft", "energy_above_hull_meV_per_atom": 21, "magnetic_order": "none"}, "notes_on_the_results": {"notes": ["Every transition is moved up by 0.46 eV, which makes the least direct gap 0.67 eV, as in HSE06. The band gap in HSE06 is 0.59 eV, and without phonons nothing is absorbed between the two.", "The transition across r²SCAN+rVV10's least direct gap, at Γ, is weak: its Kane energy 2|p|²/m is 0.18 eV, as a mean over polarisations. That is summed over the 2 transitions within about 0.03 eV of the lowest. The first transition at that point whose mean Kane energy is 1 eV or more lies 0.60 eV higher.", "Some polarisation reaches 1 per μm at 0.70 eV, and at 1.63 eV all of them do, a spread of 0.94 eV. The first polarisation lies along b and the last at 34° from c, 90° apart.", "Up to 8 eV, the mean ε₂, smoothed, has peaks of 19 at 2.3 eV, 7.5 at 3.8 eV and 7.6 at 5.9 eV.", "Light of 589 nm lies above the direct gap, so the index there is the real part of a complex one, which we haven't tested and which can change fast with the wavelength. The mean index doesn't rise from 656 nm to 486, where it is 3.98 and 2.70, so it has no Abbe number.", "Sunlight (AM1.5G) offers 62.5 mA/cm² above the band gap of 0.59 eV, of which a film 500 nm thick on a mirror, with no reflection at its front, absorbs 55.4 by direct transitions. With only the radiative loss of a perfect absorber with that gap, a film's efficiency would be 16.5%. That is as uncertain as the absorption near the edge.", "The shift exceeds the gap that it corrects, so the strength of the absorption near the edge is uncertain. Local fields would lower the index and the absorption most for light polarised perpendicular to its layers. In our tests on four layered semiconductors, that index less the one within the layers was 0.2 to 0.6 too high, so a large birefringence may be half the real one, and a small one many times too small or of the wrong sign.", "Spin–orbit coupling, which is left out, narrows the least direct gap by 0.20 eV, and may move the onsets by as much. A solar cell's efficiency could be far from this one.", "The onsets share the error of HSE06's gap. In our tests on 27 semiconductors to which it gave under 1 eV, HSE06 missed the measured gap by 0.2 eV on average.", "The remaining notes are on the crystal's structure and ground state.", "In r²SCAN+rVV10, a gap as narrow as this crystal's is often half the real one, or less."]}, "run_times": {"this_property": ["HSE06 single point with band energies, 2 runs (9 atoms, 80 k-points): 40 s (bands at 5 k-points) and 46 s (bands at 3 k-points) on 16 vCPUs (AMD EPYC).", "HSE06 single point (9 atoms, 80 k-points): 1.9 min on 16 vCPUs (AMD EPYC).", "r²SCAN+rVV10 single point with independent-particle optics, 2 runs (9 atoms, 160 k-points): 40 s (1 k-point for the optics, 27 empty bands) and 46 min (57 empty bands) on 4 vCPUs (AMD EPYC).", "Together these used 4.0 vCPU-hours."]}}